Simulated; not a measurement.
{"formula": "V3Ir", "space_group": "Pm-3n", "property": "phonon-limited electrical resistivity", "method": {"name": "Harmonic phonons and their coupling to the electrons by linear response in PBEsol, with spin–orbit coupling, and then the Boltzmann equation, whose result our own script scales to the converged plasma energy", "program": "dft", "known_error": "In our tests on 16 heavy metals it gave 0.6 to 1.3 times the measured resistivities, and typically 0.85 times."}, "notes": ["The mesh of phonons stands for a supercell 14 Å wide. The electrons' smearing of 0.4 eV, with which the phonons were calculated, can hide a weak charge-density wave. For the sums over the Fermi surface, the phonons and their coupling were interpolated onto a much denser mesh.", "The wire is a square one along an edge of the cubic cell, whose walls scatter every electron diffusely. Wires in other directions may differ: in our two tests on cubic metals, they gave up to 7% more in NiAl, and about twice as much in ReO₃.", "In our tests on 19 superconductors, which were without spin–orbit coupling, λ in PBEsol missed the value inferred from experiment by a factor of 1.4 on average.", "It's in PBEsol since the DFT code's linear response in r²SCAN doesn't take spin–orbit coupling."], "caution": "Some of these results are doubtful; see the notes after them.", "values": {"resistivity_300K_microohm_cm": 27, "resistivity_rise_300K_percent_per_K": 0.4, "resistivity_77K_microohm_cm": 2.5, "resistivity_of_8nm_wire_along_best_of_three_axes_300K_microohm_cm": 40, "current_weighted_mean_free_path_300K_nm": 5.4, "drude_lifetime_300K_fs": 13, "electronic_thermal_conductivity_by_wiedemann_franz_300K_W_per_m_K": 28, "plasma_energy_eV": 3.7, "root_mean_square_fermi_speed_1e6_m_per_s": 0.34, "states_of_both_spins_at_fermi_level_per_eV_per_atom": 0.61, "electron_phonon_coupling_lambda": 0.34, "transport_electron_phonon_coupling": 0.34, "phonon_energy_below_which_half_of_the_transport_coupling_lies_meV": 28, "phonon_energy_below_which_half_of_the_resistivity_at_77K_lies_meV": 23}, "structure": {"cell": {"a": 4.756}, "sites": [["V", "6c", 0.25, 0, 0.5], ["Ir", "2a", 0, 0, 0]], "relaxed_in": "r²SCAN", "starting_structure": "a measured one from the Crystallography Open Database"}, "ground_state": {"method": "r²SCAN", "program": "dft", "energy_above_hull_meV_per_atom": 0, "magnetic_order": "none"}, "notes_on_the_results": {"notes": ["A separate calculation in r²SCAN, without spin–orbit coupling, gave 17 μΩ cm at 300 K, so either value may be well off.", "The values aren't for the structure given, but for the one to which it relaxes again in PBEsol without spin–orbit coupling, where its volume is 1.7% smaller.", "In μΩ cm, the resistivity is 1207 times the transport coupling, λ_tr, over the square of the plasma energy in eV, times 0.91 for how fully 300 K excites the phonons, and times 1.01 for the rest: the current favours the states that scatter least, and the bands change within kT of the Fermi level. The rise with temperature and the value at 77 K are by Ziman's formula, which at 77 K lay 10 to 80% above the full Boltzmann equation in our tests.", "The mean free path isn't scaled to the converged plasma energy, and its convergence with the mesh for the Fermi surface wasn't checked. With an eighth of the points on the mesh for the Fermi surface, the resistivity comes out within 1%, and the wire's differs by 21%. The full mesh's density of states is within 3% of the converged one. The phonons' own mesh wasn't refined. The phonons were calculated directly at none of the wavevectors that would double the primitive cell, so an instability there could be missed.", "The remaining notes are on the crystal's structure and ground state.", "Learned potentials relaxed some other structures of this formula and put them higher, and DFT didn't calculate them, so one may still be lower."]}, "run_times": {"this_property": ["PBEsol single point, 2 runs (8 atoms): 5 s (5×5×5 k-mesh) and 10 s (864 k-points) on 4 vCPUs (AMD EPYC).", "PBEsol relaxation (8 atoms, 500 k-points, 5 steps): 10 s on 4 vCPUs (AMD EPYC).", "PBEsol+SOC DFPT electron–phonon coupling with its ground state, Boltzmann resistivity and Eliashberg equations (8 atoms, 6×6×6 k-mesh, 3×3×3 q-mesh, 18×18×18 fine k- and q-mesh): 5.5 h on 60 vCPUs (AMD EPYC).", "Together these used 329 vCPU-hours."]}}